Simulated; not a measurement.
{"formula": "Tl4Ba3O9", "space_group": "R3", "property": "relaxed structure and formation energy", "method": {"name": "r²SCAN", "program": "our DFT code", "known_error": "On oxides and halides in our tests, it missed measured formation enthalpies by 0.07 eV per atom and volumes by 1% on average. Its competing phases and elements may have used any of our builds. Put on one zero, their energies agreed within 0.13 meV per atom in nine of ten, but about one magnetic run in fifty ended in another state."}, "notes": ["DFT took every step of the relaxation. No distortion of lower symmetry was looked for, except any that an order of spins or orbitals brings, so the crystal may be unstable against one.", "The values with spin–orbit coupling rest on a further run, with no atom moved. All the others leave it out. In our tests on six compounds, our DFT code and VASP differed by 0.01 eV per atom on average in the coupling's effect on the formation energy.", "The hull is built from a list of measured and predicted phases of these elements, in the same method. Most of those were relaxed by a learned potential and then loosely by DFT, which in a few left the potential's cell as it was.", "Without spin–orbit coupling, which lowers free atoms of Tl, Pb, Bi and Po, the cohesive energy is too high.", "A label such as Tl1 counts that element's sites, in the structure's order.", "The formation energy is relative to hcp Tl, bcc Ba and O₂ molecules.", "Our list of phases has no other structure of this formula, so none was compared."], "caution": "Some of these results are doubtful; see the notes after them.", "structure": {"cell": {"a": 6.081, "c": 25.462}, "sites": [["Tl", "3a", 0, 0, 0], ["Tl", "3a", 0, 0, 0.1227], ["Tl", "3a", 0, 0, 0.4409], ["Tl", "3a", 0, 0, 0.5644], ["Ba", "3a", 0, 0, 0.2723], ["Ba", "3a", 0, 0, 0.698], ["Ba", "3a", 0, 0, 0.8637], ["O", "9b", 0.0168, 0.5819, 0.7268], ["O", "9b", 0.0977, 0.3361, 0.6148], ["O", "9b", 0.1104, 0.7665, 0.1735]], "relaxed_in": "r²SCAN", "before_relaxation": {"source": "a calculated one from the Alexandria database", "space_group": "R3", "cell": {"a": 6.175, "c": 25.887}, "sites": [["Tl", "3a", 0, 0, 0], ["Tl", "3a", 0, 0, 0.1224], ["Tl", "3a", 0, 0, 0.4406], ["Tl", "3a", 0, 0, 0.5642], ["Ba", "3a", 0, 0, 0.2677], ["Ba", "3a", 0, 0, 0.6966], ["Ba", "3a", 0, 0, 0.864], ["O", "9b", 0.02, 0.5913, 0.7278], ["O", "9b", 0.0938, 0.3369, 0.6146], ["O", "9b", 0.1068, 0.763, 0.1739]]}}, "values": {"formation_energy_eV_per_atom": -1.569, "energy_above_hull_meV_per_atom": 57, "cohesive_energy_eV_per_atom": 4.07, "band_gap_eV": 0.41, "gap_is_direct": false, "least_direct_gap_eV": 0.44, "density_g_per_cm3": 8.39, "volume_Å3_per_atom": 16.99, "magnetic_order": "none", "formation_energy_with_spin_orbit_eV_per_atom": -1.547, "band_gap_with_spin_orbit_eV": 0.4, "least_direct_gap_with_spin_orbit_eV": 0.4, "dimensions_of_bonding": 3, "is_polar": true, "nearest_neighbours_Å": {"Tl–O": 2.23, "Ba–O": 2.62}, "neighbours": {"Tl1 and Tl4": "6 O at 2.23 to 2.31 Å [TlO₆ octahedron, angles 81 to 96°]", "Tl2": "6 O (3 at 2.26 and 3 at 2.35 Å) [TlO₆ trigonal prism]", "Tl3": "6 O (3 at 2.25 and 3 at 2.42 Å) [TlO₆ trigonal prism]", "Ba1": "12 O (3 at 2.62 and 9 at 3.12 to 3.62 Å) [distorted BaO₁₂ cuboctahedron]", "Ba2": "6 O (3 at 2.70 and 3 at 2.79 Å) [3 more O at 3.56 Å]", "Ba3": "9 O (3 at 2.73, 3 at 2.80 and 3 at 3.47 Å) and 1 Tl at 3.47 Å", "O1": "3 Tl (1 at 2.25, 1 at 2.31 and 1 at 2.35 Å) and 3 Ba (1 at 2.70, 1 at 3.56 and 1 at 3.62 Å)", "O2": "2 Tl at 2.23 Å (158° apart) and 3 Ba (1 at 2.62, 1 at 2.79 and 1 at 2.80 Å)", "O3": "3 Tl (1 at 2.26, 1 at 2.28 and 1 at 2.42 Å) and 3 Ba (1 at 2.73, 1 at 3.12 and 1 at 3.47 Å)"}, "shortest_distances_of_other_pairs_Å": {"Tl–Tl": 3.12, "Tl–Ba": 3.4, "Ba–Ba": 4.0}, "lowest_mixture_of_other_formulas": [{"formula": "Tl2Ba2O5", "space_group": "Pnma", "share_of_atoms": 0.562, "formation_energy_eV_per_atom": -1.769, "structure_is_from": "the Materials Project"}, {"formula": "Tl2BaO4", "space_group": "Pnma", "share_of_atoms": 0.438, "formation_energy_eV_per_atom": -1.443, "structure_is_from": "the Materials Project"}], "energy_above_that_mixture_meV_per_atom": 57}, "notes_on_the_results": {"notes": ["With a gap as narrow as this crystal's, r²SCAN can put the wrong valley lowest, as it does in Ge.", "Through its 6 O, Tl1 shares faces with 1 Tl and 4 Ba, edges with 3 Ba, and corners with 6 Tl (Tl–O–Tl 156 to 158°). Through their 6 O, Tl2 and Tl3 each share faces with 1 Tl and 1 Ba, edges with 3 Tl and 3 Ba, and corners with 3 Tl (Tl–O–Tl 156 to 160°) and 6 Ba. Through its 6 O, Tl4 shares faces with 1 Tl and 7 Ba, and corners with 6 Tl (Tl–O–Tl 158 to 160°). Through its 12 O, Ba1 shares faces with 8 Tl and 6 Ba, and corners with 6 Tl and 6 Ba. Through its 6 O, Ba2 shares faces with 1 Tl and 3 Ba, edges with 3 Tl, and corners with 6 Tl and 3 Ba (Ba–O–Ba 162°). Through its 9 O, Ba3 shares faces with 4 Tl and 3 Ba, edges with 6 Tl, and corners with 9 Ba.", "The relaxed crystal is itself among the listed phases, one from Alexandria.", "No moments survive from a start with parallel spins.", "The band gap is indirect, from the zone-boundary point k = (0, 0.5, 1) to Γ. The least direct gap lies at Γ. Here k is in the reciprocal axes of the conventional cell.", "Spin–orbit coupling changes the gap by at most a third, and on average narrows the direct gaps by under a third of the least one, so the bands are taken not to be inverted by it.", "In r²SCAN, a gap as narrow as this crystal's is often half the real one, or less."]}, "run_times": {"relaxation_and_ground_state": ["The learned potential PET-MAD, first guess at the structure, which DFT may not use (16 atoms): 13 s on 4 vCPUs (AMD EPYC).", "Our DFT code, r²SCAN single point, 4 runs (16 atoms): from 9 s (32 k-points, spin-polarised) to 32 s (196 k-points) on 4 vCPUs, summing to 77 s.", "Our DFT code, r²SCAN single point (16 atoms, 196 k-points): 6 s on 16 vCPUs (AMD EPYC).", "Our DFT code, r²SCAN relaxation, 3 runs (16 atoms): from 14 s (32 k-points, 5 steps) to 30 s (81 k-points, 4 steps) on 4 vCPUs (Intel Xeon), summing to 63 s.", "Our DFT code, r²SCAN single point with band energies (16 atoms, 81 k-points, bands at 99 k-points): 22 s on 16 vCPUs (Intel Xeon).", "Our DFT code, r²SCAN single point with band energies (16 atoms, 81 k-points, bands at 10 k-points): 29 s on 4 vCPUs (Intel Xeon).", "Our DFT code, r²SCAN+SOC single point with band energies, 2 runs (16 atoms, 49 k-points): 22 s (bands at 10 k-points) and 32 s (with a search for the band edges over many further k-points) on 16 vCPUs (Intel Xeon).", "Together these used 34 vCPU-minutes."]}}